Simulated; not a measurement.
{"formula": "RbNaZrO3", "space_group": "C2/c", "property": "orbital make-up of the electronic states", "method": {"name": "r²SCAN, with Löwdin's projections of the states", "program": "our DFT code", "known_error": "In our tests on 61 crystals, our DFT code and VASP agreed within 0.05 eV on a centre and 1 point on a share nine times in ten, but another choice of orbitals often changes a share by 10 to 60% of itself, and typically moves a centre by 0.1 eV, or by 0.3 for an early metal's d and 0.7 for a metal's p."}, "notes": ["Our DFT code projects the states on free atoms' orbitals, made orthogonal by Löwdin's method, and our own script averages over energy, so counts and shares are approximate.", "A shell's centre is the mean energy of the middle 80% of its filled states, over all its element's atoms, and its marks are the means around their 10% and 90% points. Its count includes its share of the bonds, so a formally empty shell has one too.", "What a shell has below the lowest energy that is counted, as in the 2s bands of N, O and F, is left out, so its count can be short.", "Energies are from the valence-band top, and states are counted down to −12 eV, or −17 for Rb 4p. A shell may have gaps between its marks, so its centre is a mean and needn't be a level. Weight in a distant band can pull a mark far out, and the centre too.", "The shares of the highest filled and the lowest empty state are means over any states that are degenerate with them. Those within 0.3 eV can differ, since a flatter band nearby can outweigh that state.", "These states are calculated without spin–orbit coupling, which would split Rb 4p.", "The remaining notes are on the crystal's structure and ground state.", "The gap in r²SCAN is typically 20 to 30% too narrow, by our tests."], "caution": "Some of these results are doubtful; see the notes after them.", "structure": {"cell": {"a": 6.017, "b": 11.456, "c": 5.853, "beta": 92.68}, "sites": [["Rb", "4e", 0, 0.2321, 0.25], ["Na", "4e", 0, 0.9261, 0.25], ["Zr", "4e", 0, 0.557, 0.25], ["O", "4e", 0, 0.7242, 0.25], ["O", "8f", 0.2224, 0.4914, 0.5002]], "relaxed_in": "r²SCAN", "starting_structure": "a calculated one from the Alexandria database"}, "values": {"filled_shells": {"Rb 4p": {"electrons_per_atom": 6.0, "centre_eV": -9.5, "lower_mark_eV": -9.7, "upper_mark_eV": -9.3}, "Zr 4d": {"electrons_per_atom": 2.0, "centre_eV": -2.1, "lower_mark_eV": -2.8, "upper_mark_eV": -1.1}, "O 2p": {"electrons_per_atom": 5.0, "centre_eV": -1.23, "lower_mark_eV": -2.6, "upper_mark_eV": -0.3}}, "shares_within_0.3_eV_of_the_valence_band_top_percent": {"O 2p": 96, "the rest": 3}, "shares_within_0.3_eV_of_the_conduction_band_bottom_percent": {"Zr 4d": 10, "O 2p": 2, "the rest": 88}, "shares_of_the_highest_filled_state_percent": {"O 2p": 97, "the rest": 3}, "shares_of_the_lowest_empty_state_percent": {"Zr 4d": 7, "the rest": 93}}, "ground_state": {"method": "r²SCAN", "program": "our DFT code", "energy_above_hull_meV_per_atom": 26, "magnetic_order": "none"}, "notes_on_the_results": {"notes": ["The highest energy at which Rb 4p holds most of the states is −9.24 eV, and the next band begins 6.15 eV above that.", "The rest of the states lies in shells that aren't named, such as most elements' outer s, or in no orbital, as between the atoms. At the conduction-band bottom it is so large that the named shells are a poor description. Most metals' empty p shells aren't projected on, so their neighbours' counts and shares take in part of that weight."]}, "run_times": {"this_property": ["Our DFT code, r²SCAN single point with density of states (12 atoms, 5×5×5 k-mesh, 1,210-point k-mesh for the density of states): 40 s on 16 vCPUs (Intel Xeon)."]}}